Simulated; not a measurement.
{"formula": "BaSr2MgSi2O8", "space_group": "P-3m1", "property": "point defect", "of": {"defect": "La on Sr's site"}, "method": {"name": "r²SCAN supercell at one k-point, searched from several starting structures in PBEsol, corrected for its size, and set against HSE06's band edges", "program": "VASP 6.6.1, with our DFT code for the band edges and the permittivity, and pydefect 0.10.1 for the correction", "known_error": "Twenty donors' levels were 0.15 eV from measured ones on average, but the seven deeper than 0.1 eV were 0.4 off and the worst 1.4; formation energies were 0.5 eV off for Schottky and Frenkel pairs, nearly all in halides, and a like calculation of neutral oxygen vacancies was 0.8 eV off."}, "notes": ["Charges from +1 to −3 were calculated, in a supercell of 84 atoms whose images lie 9.5 Å apart. There, at one mean-value k-point, away from Γ, VASP relaxed 20 defect structures with PBEsol, and then, with r²SCAN, the best at each charge that the defect held. A relaxation stops, often at its first step in the second functional, once it is predicted to gain under 4 meV more in the first or 8 meV in the second, and that gain is counted. One that runs out of steps may have up to 50 meV left. The size correction (after Kumagai and Oba) uses a static permittivity of 9.8 to 18.4 by axis.", "Where La has a partly filled d or f shell, its levels are less sure, since r²SCAN misplaces such a shell.", "This La has its usual valence at a charge of +1, so at −3 the last electrons may be trapped on the host's atoms beside it. Only the nearest neighbours are listed, so longer bonds may be left out. HSE06 often makes so wide a gap too narrow, by a few tenths of an eV or, in the widest, by over 2 eV, so levels may lie further from one edge or both than is given, and one just inside the true gap may be missed. The edges' error also passes into the formation energies of charged states, and of those with a shallow or localised carrier.", "The remaining notes are on the crystal's structure and ground state.", "The gap in r²SCAN is typically 20 to 30% too narrow, by our tests."], "caution": "Some of these results are doubtful; see the notes after them.", "structure": {"cell": {"a": 5.495, "c": 7.02}, "sites": [["Ba", "1a", 0, 0, 0], ["Sr", "2d", "1/3", "2/3", 0.3381], ["Mg", "1b", 0, 0, 0.5], ["Si", "2d", "1/3", "2/3", 0.7706], ["O", "2d", "1/3", "2/3", 0.9988], ["O", "6i", 0.1751, 0.8249, 0.6771]], "relaxed_in": "r²SCAN", "starting_structure": "a calculated one from the Materials Project"}, "values": {"host_band_gap_eV": 6.66, "stable_charges": [1, 0], "further_charges_may_be_stable": true, "transition_levels": [{"charges": "+1/0", "above_valence_band_eV": null, "below_conduction_band_eV": null}], "formation_energy_with_fermi_level_at_valence_band_top_eV": {"+1": -3.93, "0": null}, "formation_energy_with_fermi_level_in_mid_gap_eV": -0.6, "growth_for_these_energies": {"favours_the_defect": "most", "chemical_potentials_from_elements_at_0_K_eV": {"La": -2.12, "Sr": -1.76}, "in_equilibrium_with": ["elemental Si", "solid MgO from the Materials Project", "solid LaSi₂ from the Materials Project", "solid Ba₂SiO₄ from the Materials Project", "solid SrLa₄Si₃O₁₃ from the Materials Project"]}, "unpaired_electrons": {"+1": 0, "0": 1}}, "ground_state": {"method": "r²SCAN", "program": "our DFT code", "energy_above_hull_meV_per_atom": 0, "magnetic_order": "none"}, "notes_on_the_results": {"notes": ["Aligned by the mean electrostatic potential, HSE06's valence-band top lies 0.80 eV below r²SCAN's, and its conduction-band bottom 0.13 eV above r²SCAN's, whose gap is 5.74 eV with the supercell's settings. Unless it is said below, a deep level stays put while those edges move, so its depth changes by that edge's shift.", "The charges' crossing (+1/−3) lies 6.11 eV above the valence-band top.", "At a charge of +1, it has 10 O at 2.31 to 2.78 Å, where Sr had 10 O at 2.38 to 2.82 Å. At a charge of −3, it has 7 O at 2.28 to 2.91 Å, where Sr had 10 O at 2.38 to 2.82 Å (of which 3 O are now 3.23 to 3.58 Å away), and lies 0.6 Å off the site, and one O atom has moved 1.4 Å off its site. At a charge of 0 the defect has the localised electron. 99% of its orbital is on one La. The La's 10 bonds to O, of 2.31 to 2.78 Å, lengthen by between 0.08 and 0.11 Å.", "The following capture's numbers are only for information, and aren't settled, since the energy of one of its two charges isn't. At a charge of 0 the defect can capture a hole from the valence-band top, which frees 4.65 eV. The atoms then move, by 2.2 amu^½ Å in mass-weighted distance, and give 1.09 eV to phonons, so the emission peaks at 3.56 eV. Of that relaxation, 0.45 eV is the correction for the cell's size, mostly for the ions' polarisation beyond it. The motion and its forces are only those within the cell. By the forces that set off that motion, the phonons' mean energy is 69 meV, and so the Huang–Rhys factor is 16. That makes the band 0.64 eV wide at half its height in the cold, and 0.69 eV at 300 K. The two states' parabolas cross 2.9 eV up, which is the classical barrier to capture without light. Any error in HSE06's gap passes into these energies.", "At a charge of 0 the electron settles on La, whose empty 4f levels r²SCAN puts too low, so that charge's energy and levels aren't settled. Whether a charge more negative than 0 is stable isn't known, since that turns on an energy that this method can't give.", "These numbers aren't settled, and are only for information. With the Fermi level at the valence-band top, the formation energy came out at 0.72 eV at a charge of 0, 8.27 eV at −1, 14.35 eV at −2 and 20.51 eV at −3. A localised carrier's energy is from an orbital of the distorted cell without it, and moves with its band edge from r²SCAN to HSE06. Counted from the valence-band top, the runs put the level (+1/0) at 4.65 eV and the level (0/−3) at 6.60 eV.", "O₂ is taken as no richer than at 1000 K and 1 bar, and all else is at 0 K. With the Fermi level less than 3.93 eV above the valence-band top its energy is below zero, so it would form until it had pushed the Fermi level back."]}, "run_times": {"this_property": ["Our DFT code, r²SCAN single point (14 atoms, 72 k-points): 6 s on 4 vCPUs (AMD EPYC).", "Our DFT code, HSE06 single point (14 atoms, 36 k-points): 16 s on 16 vCPUs (AMD EPYC).", "Our DFT code, r²SCAN single point with band energies (14 atoms, 108 k-points, bands at 4 k-points): 10 s on 4 vCPUs (AMD EPYC).", "Our DFT code, r²SCAN DFPT Γ-point phonons, permittivity and Born charges with their ground state (14 atoms, 72 k-points, further k-points of its own for the field's response): 21 s on 16 vCPUs (AMD EPYC).", "pydefect, finite-size charge corrections, 27 runs: 2 to 4 s each on 4 vCPUs, summing to 78 s.", "Its runs, timed or not, include those on the perfect crystal, and any on an element, but not those behind its hull of competing phases."]}}